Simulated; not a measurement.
{"formula": "Ca2PdSi", "space_group": "Amm2", "property": "plasma frequency and Fermi velocity", "method": {"name": "r²SCAN", "program": "The DFT code and BoltzTraP2 26.3.1", "known_error": "In our tests on 28 metals, its plasma frequencies missed the measured ones by 13% in the median and were mostly too high, most of all in the magnets Fe and FeSn, at 1.7 and 2.6 times the measured."}, "notes": ["BoltzTraP2 interpolated the bands from 860 irreducible k-points. The sums over the Fermi surface are at 300 K, without spin–orbit coupling. The plasma frequency is Drude's, unscreened. All electrons are taken to have one mean free path λ, which isn't calculated. Correlations that make electrons heavier are left out."], "structure": {"cell": {"a": 4.338, "b": 4.575, "c": 9.992}, "sites": [["Ca", "2a", 0, 0, 0], ["Ca", "2b", 0.5, 0, 0.2899], ["Pd", "2a", 0, 0, 0.696], ["Si", "2b", 0.5, 0, 0.5969]], "relaxed_in": "r²SCAN", "starting_structure": "a calculated one from the Alexandria database"}, "values": {"plasma_frequency_eV": 3.74, "rms_fermi_velocity_1e5_m_per_s": 4.99, "resistivity_times_mean_free_path_1e-16_ohm_m2": 19.4, "lowest_plasma_frequency_eV": 1.9, "highest_plasma_frequency_eV": 5.77, "resistivity_times_mean_free_path_along_best_axis_1e-16_ohm_m2": 9.11, "resistivity_times_mean_free_path_along_worst_axis_1e-16_ohm_m2": 54.6}, "ground_state": {"method": "r²SCAN", "program": "dft", "energy_above_hull_meV_per_atom": 67, "magnetic_order": "none"}, "notes_on_the_results": {"notes": ["The plasma frequency is 5.77 eV along a, 2.24 along b and 1.90 along c, with a root mean square of 3.74. On their own k-mesh, these sums have 0.53 states per eV and atom at the Fermi level.", "The resistivity times λ is 9.11 × 10⁻¹⁶ Ω m² along a, 37.6 along b and 54.6 along c, with a harmonic mean of 19.4.", "The remaining notes are on the crystal's structure and ground state.", "Another structure of this formula, one from Alexandria in space group P2_1/m, lies 15 meV per atom below the crystal."]}, "run_times": {"this_property": ["r²SCAN single point with band energies, 4 runs (4 atoms, 504 k-points): from 24 s (bands at 125 k-points) to 35 s (bands at 320 k-points) on 4 vCPUs (Intel Xeon), summing to 1.9 min.", "r²SCAN single point with band energies (4 atoms, 504 k-points, bands at 860 k-points): 14 s on 16 vCPUs (Intel Xeon).", "BoltzTraP2, band interpolation and Boltzmann transport, 3 runs (4 atoms, 4 bands): from 5 s (125 irreducible k-points) to 9 s (860 irreducible k-points) on 4 vCPUs (AMD EPYC), summing to 20 s.", "Together these used 13 vCPU-minutes."]}}